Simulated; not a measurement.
{"formula": "SrBiO2Br", "space_group": "Cmcm", "property": "point defect", "of": {"defect": "Se on Br's site"}, "method": {"name": "r²SCAN supercell at one k-point, searched from several starting structures in PBEsol, corrected for its size, and set against HSE06's band edges", "program": "VASP 6.6.1, with our DFT code for the band edges and the permittivity, and pydefect 0.10.1 for the correction", "known_error": "Twenty-four acceptors' levels were 0.26 eV from measured ones on average, and mostly too deep; formation energies were 0.5 eV off for Schottky and Frenkel pairs, nearly all in halides, and a like calculation of neutral oxygen vacancies was 0.8 eV off."}, "notes": ["Charges from +1 to −1 were calculated, in a supercell of 60 atoms whose images lie 11.3 Å apart. There, at one mean-value k-point, away from Γ, VASP relaxed ten defect structures with PBEsol, and then, with r²SCAN, the best at each charge that the defect held. A relaxation stops, often at its first step in the second functional, once it is predicted to gain under 4 meV more in the first or 8 meV in the second, and that gain is counted. One that runs out of steps may have up to 50 meV left. The size correction (after Kumagai and Oba) uses a static permittivity of 9.1 to 16.6 by axis.", "Only the nearest neighbours are listed, so longer bonds may be left out. In such a compound of Bi, HSE06's gap may be too wide as well as too narrow, and the levels' depths err with it. The edges' error also passes into the formation energies of charged states, and of those with a shallow or localised carrier.", "The remaining notes are on the crystal's structure and ground state.", "With spin–orbit coupling a gap in r²SCAN is usually too narrow, so it needn't be nearer the real one than the gap without."], "caution": "Some of these results are doubtful; see the notes after them.", "values": {"host_band_gap_eV": 4.25, "stable_charges": [1, 0, -1], "transition_levels": [{"charges": "+1/0", "above_valence_band_eV": 0.54, "below_conduction_band_eV": 3.72}, {"charges": "0/-1", "above_valence_band_eV": 1.17, "below_conduction_band_eV": 3.08}], "formation_energy_with_fermi_level_at_valence_band_top_eV": {"+1": 0.45, "0": 0.98, "-1": 2.15}, "formation_energy_with_fermi_level_in_mid_gap_eV": 0.02, "growth_for_these_energies": {"favours_the_defect": "most", "chemical_potentials_from_elements_at_0_K_eV": {"Se": -0.48, "Br": -2.02}, "in_equilibrium_with": ["solid SrBi₂O₄ from the Materials Project", "solid Sr₂Bi₂O₅ from the Materials Project", "solid SrSeO₃ from the Materials Project", "solid Sr₂Bi₂O₂Se₃ from the Materials Project"]}, "unpaired_electrons": {"+1": 0, "0": 1, "-1": 0}, "capture_of_a_carrier": {"charge_before": 0, "captures": "electron", "zero_phonon_line_eV": 3.09, "relaxation_energy_eV": 0.59, "mean_phonon_energy_meV": 39, "huang_rhys_factor": 15.1, "classical_barrier_to_nonradiative_capture_eV": 2.63, "emission_peak_if_radiative_eV": 2.49, "emission_width_at_300_K_eV": 0.45}}, "structure": {"cell": {"a": 5.8, "b": 12.925, "c": 5.674}, "sites": [["Sr", "4c", 0, 0.1029, 0.25], ["Bi", "4c", 0, 0.4217, 0.25], ["O", "8e", 0.268, 0, 0], ["Br", "4c", 0, 0.7555, 0.25]], "relaxed_in": "r²SCAN", "starting_structure": "a measured one from the Crystallography Open Database"}, "ground_state": {"method": "r²SCAN", "program": "our DFT code", "energy_above_hull_meV_per_atom": 0, "magnetic_order": "none"}, "notes_on_the_results": {"notes": ["Aligned by the mean electrostatic potential, HSE06's valence-band top lies 0.45 eV below r²SCAN's, and its conduction-band bottom 0.17 eV above r²SCAN's, whose gap is 3.63 eV with the supercell's settings. These values leave out spin–orbit coupling, which narrows the ground state's gap by 0.23 eV. Unless it is said below, a deep level stays put while those edges move, so its depth changes by that edge's shift.", "At a charge of −1, it has 4 Sr at 3.29 to 3.42 Å, 4 Bi at 3.51 to 3.60 Å, 8 O at 3.80 to 3.87 Å and 4 Br at 4.14 Å, where Br had 4 Sr at 3.38 to 3.51 Å, 4 Bi at 3.61 to 3.65 Å, 8 O at 3.80 to 3.84 Å and 4 Br at 4.06 Å. At a charge of 0, with one unpaired electron and 56% of the atoms' spin on one Se, it has 4 Bi at 3.17 to 3.76 Å, 4 Sr at 3.28 to 3.89 Å, 6 O at 3.59 to 3.90 Å and 2 Br at 3.92 Å, where Br had 4 Sr at 3.38 to 3.51 Å, 4 Bi at 3.61 to 3.65 Å, 8 O at 3.80 to 3.84 Å and 4 Br at 4.06 Å (of which 2 O are now 4.09 Å away and 2 Br are now 4.27 to 4.30 Å away), and lies 0.4 Å off the site. At a charge of +1, it has 1 Bi at 2.66 Å, 3 Sr at 3.20 to 3.33 Å, 6 O at 3.35 to 3.99 Å and 2 Br at 3.70 Å, where Br had 4 Sr at 3.38 to 3.51 Å, 4 Bi at 3.61 to 3.65 Å, 8 O at 3.80 to 3.84 Å and 4 Br at 4.06 Å (of which 1 Sr is now 4.50 Å away, 3 Bi are now 3.98 to 4.14 Å away, 2 O are now 4.53 Å away and 2 Br are now 4.69 Å away), and lies 1.0 Å off the site.", "At a charge of 0 the defect can capture an electron from the conduction-band bottom, which frees 3.09 eV. The atoms then move, by 4.4 amu^½ Å in mass-weighted distance, and give 0.59 eV to phonons, so the emission peaks at 2.49 eV. Of that relaxation, 0.29 eV is the correction for the cell's size, mostly for the ions' polarisation beyond it. The motion and its forces are only those within the cell. By the forces that set off that motion, the phonons' mean energy is 39 meV, and so the Huang–Rhys factor is 15. That makes the band 0.36 eV wide at half its height in the cold, and 0.45 eV at 300 K. The two states' parabolas cross 2.6 eV up, which is the classical barrier to capture without light. Any error in HSE06's gap passes into these energies. Stiff modes rule the phonons' mean energy, so the Huang–Rhys factor is a lower bound. The electron is taken from its band's edge, though by this method it first traps itself in this crystal, by 0.17 eV, which would lower the zero-phonon line by as much. In our tests in GaN, this method's emission peaks were 0.15 to 0.9 eV too low.", "Br₂ and O₂ are taken as no richer than at 1000 K and 1 bar, and all else is at 0 K. With the Fermi level less than 2.10 eV below the conduction-band bottom its energy is below zero, so it would form until it had pushed the Fermi level back.", "The remaining notes are on the crystal's structure and ground state.", "Without spin–orbit coupling, a wide gap in r²SCAN of an oxide of Bi is typically within about 10% of the measured edge of absorption."]}, "run_times": {"this_property": ["Our DFT code, r²SCAN single point (10 atoms, 48 k-points): 7 s on 4 vCPUs (AMD EPYC).", "Our DFT code, HSE06 single point with band energies (10 atoms, 36 k-points, bands at 2 k-points): 43 s on 16 vCPUs (Intel Xeon).", "Our DFT code, r²SCAN single point with band energies (10 atoms, 90 k-points, bands at 4 k-points): 9 s on 4 vCPUs (Intel Xeon).", "Our DFT code, r²SCAN DFPT Γ-point phonons, permittivity and Born charges with their ground state (10 atoms, 48 k-points, further k-points of its own for the field's response): 22 s on 16 vCPUs (AMD EPYC).", "pydefect, finite-size charge corrections, 11 runs: 2 to 3 s each on 4 vCPUs (AMD EPYC), summing to 24 s.", "Its runs, timed or not, include those on the perfect crystal, and any on an element, but not those behind its hull of competing phases."]}}